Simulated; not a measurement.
{"formula": "RbDyS2", "space_group": "R-3m", "property": "point defect", "of": {"defect": "Rb vacancy"}, "method": {"name": "HSE06 supercell at one k-point, with the atoms held where r²SCAN+rVV10 left them after a search in PBEsol, and corrected for its size", "program": "VASP 6.6.1, with our DFT code for the band gap and the permittivities, and pydefect 0.10.1 for the correction", "known_error": "This sort of defect wasn't checked systematically, but donors' levels deeper than 0.1 eV were 0.3 eV from measured ones on average, and anion vacancies' 0.5 eV; it binds localised holes less deeply than our study in r²SCAN, by up to 2 eV in the widest gaps."}, "notes": ["Charges from +1 to −1 were calculated, in a supercell of 48 atoms whose images lie 11.3 Å apart. There, at one mean-value k-point, away from Γ, VASP relaxed eight defect structures with PBEsol, and then, with r²SCAN+rVV10, the best at each charge that the defect held. A relaxation stops, often at its first step in the second functional, once it is predicted to gain under 4 meV more in the first or 8 meV in the second, and that gain is counted. One that runs out of steps may have up to 50 meV left. The size correction (after Kumagai and Oba) uses a static permittivity of 7.3 to 13.0 by axis.", "Only the nearest neighbours are listed, so longer bonds may be left out.", "The remaining notes are on the crystal's structure and ground state.", "Dy is calculated as trivalent, with its 4f electrons held in the core, so their moment and levels are left out. Its PAW file is pslibrary's, regenerated with an added f projector that was set by agreement with VASP.", "The gap in r²SCAN+rVV10 is usually too narrow, but the 4f levels that are left out, above all Pr's and Tb's, can really lie inside a wide gap, and make the real one narrower still."], "caution": "Some of these results are doubtful; see the notes after them.", "structure": {"cell": {"a": 4.036, "c": 22.828}, "sites": [["Rb", "3a", 0, 0, 0], ["Dy", "3b", 0, 0, 0.5], ["S", "6c", 0, 0, 0.2312]], "relaxed_in": "r²SCAN+rVV10", "starting_structure": "a measured one from the Crystallography Open Database"}, "values": {"host_band_gap_eV": 3.19, "stable_charges": [1, -1], "further_charges_may_be_stable": true, "transition_levels": [{"charges": "+1/-1", "above_valence_band_eV": 0.5, "below_conduction_band_eV": 2.69}]}, "ground_state": {"method": "r²SCAN+rVV10", "program": "our DFT code", "energy_above_hull_meV_per_atom": 0, "magnetic_order_without_4f_moments": "none"}, "notes_on_the_results": {"notes": ["VASP then ran HSE06 on three of the defect's structures and on the perfect cell, with the atoms held. Those are the states that were stable in r²SCAN or might become so, and the hybrid hasn't tested any other charge. The valence-band top is the perfect cell's highest level, moved by r²SCAN's step from its k-point to the true top, and the gap of 3.2 eV is HSE06's by our DFT code. The 4f electrons of Dy are held in the core, so any band edge, level or trapping that they would bring is left out.", "As the Fermi level rises through the gap, the defect's charge goes from +1 to −1. (+1/−1) lies 0.50 eV above the valence-band top and 2.69 eV below the conduction-band bottom. It takes more than one electron at once (negative U), and there the charge 0 lies 0.41 eV higher by a hydrogen-like estimate.", "Counting from the valence-band top, the study from r²SCAN+rVV10's energies, in the same gap, has (+1/0) at 0.31 eV; (0/−1) at 0.36 eV. That study's energy at a charge of 0 isn't plain r²SCAN's, whose self-interaction tends to spread a carrier. The trapped hole's energy is taken from its orbital, as calculated in the same structure without that carrier.", "At a charge of −1, its 6 nearest S (at first 3.30 Å away) move about 0.05 Å outwards. At a charge of +1, one S atom nearby moves 1.1 Å towards the site, and then has 1 S at 2.11 Å, while one other S atom moves 1.1 Å towards the site.", "With self-interaction taken out, the study in r²SCAN traps a hole 0.36 eV from the valence-band top, at a charge of 0. Methods can differ by half an eV or more on such a carrier, even on one structure.", "A charge of 0 came out stable in r²SCAN, and here its energy is only an estimate, so the level that skips it may be false.", "HSE06 often makes so wide a gap too narrow, by a few tenths of an eV or, in the widest, by over 2 eV, so levels may lie further from one edge or both than is given, and one just inside the true gap may be missed."]}, "run_times": {"this_property": ["Our DFT code, r²SCAN single point, 2 runs (4 atoms): 5 s (100 k-points) and 6 s (432 k-points) on 4 vCPUs (AMD EPYC).", "Our DFT code, r²SCAN single point with band energies, 3 runs (4 atoms): from 5 s (100 k-points, bands at 8 k-points) to 6 s (196 k-points, bands at 4 k-points) on 4 vCPUs (AMD EPYC), summing to 17 s.", "Our DFT code, HSE06 single point (4 atoms, 100 k-points): 11 s on 16 vCPUs (AMD EPYC).", "Our DFT code, r²SCAN DFPT Γ-point phonons, permittivity and Born charges with their ground state (4 atoms, 100 k-points, 240-point k-mesh for the field's response in a reduced basis, 1,400-point k-mesh for the sum of the electric susceptibility): 2.7 min on 4 vCPUs (AMD EPYC).", "pydefect, finite-size charge corrections, 15 runs: 2 to 3 s each on 4 vCPUs (AMD EPYC), summing to 35 s.", "Its runs, timed or not, include those on the perfect crystal, and the semilocal search for the defect's structures."]}}